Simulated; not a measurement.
{"formula": "CoNi3Si4", "space_group": "P2_1/m", "property": "vacancy", "of": {"defect": "Si vacancy", "site": ["Si", "2e", 0.1805, 0.25, 0.4609], "charge": 0}, "method": {"name": "r²SCAN supercell, relaxed in a fixed cell", "program": "dft", "known_error": "In 25 pure metals the vacancy's energy was 0.3 eV from the measured one on average and up to 1.1 eV off; no alloy or metallic compound was checked, and of magnetic compounds only two oxides, whose O vacancies were 0.3 and 0.9 eV too high."}, "notes": ["It is in a supercell of 96 atoms that repeats every 10.2 Å.", "In the compound the chemical potential of Si is at most its element's, and wherever it is lower, the vacancy costs less by as much.", "An element's sites are numbered in the order in which the structure lists them.", "The remaining notes are on the crystal's structure and ground state.", "r²SCAN puts the magnetic metals Cr, Fe and Co too low in energy beside many of their compounds, so one that has been made can seem unstable, most of all where that element is among its competing phases."], "structure": {"cell": {"a": 5.123, "b": 3.259, "c": 11.304, "beta": 90.16}, "sites": [["Co", "2e", 0.0051, 0.25, 0.1546], ["Ni", "2e", 0.0079, 0.25, 0.654], ["Ni", "2e", 0.506, 0.25, 0.0947], ["Ni", "2e", 0.507, 0.25, 0.5963], ["Si", "2e", 0.1712, 0.25, 0.9612], ["Si", "2e", 0.1805, 0.25, 0.4609], ["Si", "2e", 0.6812, 0.25, 0.2866], ["Si", "2e", 0.691, 0.25, 0.7926]], "relaxed_in": "r²SCAN", "starting_structure": "an ordered model of a disordered alloy, made by putting other elements into a structure from the Materials Project or the Crystallography Open Database and relaxing it with the learned potential PET-OMat"}, "values": {"formation_energy_with_its_atom_put_in_its_element_eV": 2.01, "the_same_with_no_atom_moved_eV": 2.32, "element_as": "Si (space group Fd-3m)", "change_of_net_moment_muB": 0.0}, "ground_state": {"method": "r²SCAN", "program": "dft", "energy_above_hull_meV_per_atom": 9, "magnetic_order": "none"}, "notes_on_the_results": {"notes": ["Of the sites that DFT relaxed, the cheapest is Si2.", "Relaxing moves the nearest atoms: 6 Ni by 0.03 Å outwards on average; 2 Si by 0.13 Å inwards on average.", "The final run's finer k-points raised the vacancy's energy by 0.13 eV, which is included. A learned potential (PET-OMat) gave DFT its first guesses, and found no other low minimum by pushing the atoms around this vacancy. Also relaxed: Si3, 0.38 eV higher (its largest move is Si's 0.14 Å); Si4, 0.44 eV higher (its largest move is Si's 0.12 Å); Si1, 0.97 eV higher (its largest move is Si's 0.15 Å). That comparison is only on the relaxation's coarser k-points."]}, "run_times": {"this_property": ["The learned potential PET-OMat, relaxations of a supercell with a vacancy (95 atoms, 4 defect positions): 2.1 min on 16 vCPUs (Intel Xeon).", "r²SCAN relaxation in a fixed cell, 5 runs (3×3×3 k-mesh): from 2.1 min (96 atoms, 4 steps) to 3.0 min (95 atoms, 5 steps) on 16 vCPUs (AMD EPYC), summing to 13 min.", "r²SCAN single point, 14 runs: from 29 s (16 atoms, 864 k-points) to 7.9 min (95 atoms, 3×3×3 k-mesh, spin-polarised) on 16 vCPUs (AMD EPYC), summing to 57 min.", "r²SCAN single point (16 atoms, 162 k-points): 15 s on 4 vCPUs (AMD EPYC).", "Together these used 19 vCPU-hours.", "Its runs, timed or not, include those on the perfect crystal, but not any shared ones behind its element's energy."]}}